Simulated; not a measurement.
{"formula": "Hf3NiPt2GaAl2", "space_group": "Amm2", "property": "orbital make-up of the electronic states", "method": {"name": "r²SCAN, with Löwdin's projections of the states", "program": "our DFT code", "known_error": "In our tests on 61 crystals, our DFT code and VASP agreed within 0.05 eV on a centre and 1 point on a share nine times in ten, but another choice of orbitals often changes a share by 10 to 60% of itself, and typically moves a centre by 0.1 eV, or by 0.3 for an early metal's d and 0.7 for a metal's p."}, "notes": ["Our DFT code projects the states on free atoms' orbitals, made orthogonal by Löwdin's method, and our own script averages over energy, so counts and shares are approximate.", "A shell's centre is the mean energy of the middle 80% of its filled states, over all its element's atoms, and its marks are the means around their 10% and 90% points. Its count includes its share of the bonds, so a formally empty shell has one too.", "Energies are from the Fermi level, and states are counted down to −12 eV, or −17 for Hf 5d, Ga 4s, Ga 4p and Al 3p. A shell may have gaps between its marks, so its centre is a mean and needn't be a level. Weight in a distant band can pull a mark far out, and the centre too.", "Densities of states are of both spins, and are converged to about 5%, except beside narrow peaks and in dips. Those at the Fermi level are averaged over about 0.1 eV, so beside a steep edge they take in its tail.", "The rest of the states lies in shells that aren't named, such as most elements' outer s, or in no orbital, as between the atoms. Most metals' empty p shells aren't projected on, so their neighbours' counts and shares take in part of that weight.", "These states are calculated without spin–orbit coupling, which would split Hf 5d and Pt 5d."], "structure": {"cell": {"a": 3.498, "b": 12.152, "c": 7.069}, "sites": [["Hf", "2a", 0, 0, 0], ["Hf", "4d", 0, 0.1965, 0.4033], ["Ni", "2a", 0, 0, 0.602], ["Pt", "4e", 0.5, 0.169, 0.0987], ["Ga", "2b", 0.5, 0, 0.3538], ["Al", "4e", 0.5, 0.1219, 0.7262]], "relaxed_in": "r²SCAN", "starting_structure": "a calculated one from the Open Quantum Materials Database"}, "values": {"filled_shells": {"Hf 5d": {"electrons_per_atom": 3.0, "centre_eV": -3.09, "lower_mark_eV": -6.3, "upper_mark_eV": -0.6}, "Ni 3d": {"electrons_per_atom": 8.8, "centre_eV": -2.54, "lower_mark_eV": -3.5, "upper_mark_eV": -1.4}, "Pt 5d": {"electrons_per_atom": 8.8, "centre_eV": -4.53, "lower_mark_eV": -5.7, "upper_mark_eV": -2.8}, "Ga 4s": {"electrons_per_atom": 1.1, "centre_eV": -7.24, "lower_mark_eV": -9.6, "upper_mark_eV": -2.8}, "Ga 4p": {"electrons_per_atom": 2.5, "centre_eV": -3.44, "lower_mark_eV": -7.2, "upper_mark_eV": -0.8}, "Al 3p": {"electrons_per_atom": 2.4, "centre_eV": -3.49, "lower_mark_eV": -7.2, "upper_mark_eV": -0.7}}, "states_at_the_fermi_level_per_eV_per_atom": 0.2, "mean_states_per_eV_per_atom_in_ranges_from_the_fermi_level": {"−1.5 to 0 eV": 0.54, "−0.3 to 0 eV": 0.25, "0 to 0.3 eV": 0.24, "0 to 1.5 eV": 0.54}, "shares_at_the_fermi_level_percent": {"Hf 5d": 46, "Pt 5d": 13, "Al 3p": 11, "Ni 3d": 9, "Ga 4p": 6, "Ga 4s": 1, "the rest": 14}, "states_at_the_fermi_level_per_eV_per_atom_of_its_element": {"Hf 5d": 0.27, "Ni 3d": 0.15, "Pt 5d": 0.12, "Ga 4s": 0.015, "Ga 4p": 0.11, "Al 3p": 0.097}}, "ground_state": {"method": "r²SCAN", "program": "our DFT code", "energy_above_hull_meV_per_atom": 17, "magnetic_order": "none"}, "notes_on_the_results": {"notes": ["Within 1.5 eV of the Fermi level the density of states, per eV and atom and averaged over about 0.1 eV, is highest (1.07) at +1.05 eV. It stays above half of that from +0.68 to +1.28 eV. Within 1.5 eV of the Fermi level it is lowest (0.20) at the Fermi level."]}, "run_times": {"this_property": ["Our DFT code, r²SCAN single point with density of states (9 atoms, 360 k-points, 2,299-point k-mesh for the density of states): 54 s on 16 vCPUs (AMD EPYC)."]}}